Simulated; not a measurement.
{"formula": "CuAlO2", "space_group": "P6_3/mmc", "property": "spin–orbit splittings at the band edges", "method": {"name": "r²SCAN with spin–orbit coupling", "program": "dft", "known_error": "In our tests on 11 semiconductors with no atom heavier than tellurium, r²SCAN's split-off energies were typically 5% under the measured ones (in Carrier and Wei, arXiv:cond-mat/0403409), while its gaps are usually too narrow, and its spin splittings have had only one test against measurement (Sakano et al., arXiv:1205.3005)."}, "notes": ["The bands, and so the gap, were made self-consistent with spin–orbit coupling, with no atom moved.", "The crystal has an inversion, which with time reversal keeps every level twofold, so no band's spins are split.", "The remaining notes are on the crystal's structure and ground state.", "r²SCAN puts Cu's and Ag's filled d levels too high, so such a compound's gap is typically 0.8 to 1.5 eV too narrow, and can close."], "values": {"r²SCAN_gap_without_the_coupling_eV": 2.26, "r²SCAN_gap_with_the_coupling_eV": 2.26, "valence_top_at": "H", "conduction_bottom_at": "Γ", "valence_spin_splitting_meV": 0, "valence_spin_splitting_coefficient_α_eV_Å": 0, "conduction_spin_splitting_meV": 0, "conduction_spin_splitting_coefficient_α_eV_Å": 0}, "structure": {"cell": {"a": 2.845, "c": 11.295}, "sites": [["Cu", "2c", "1/3", "2/3", 0.25], ["Al", "2a", 0, 0, 0], ["O", "4f", "1/3", "2/3", 0.0853]], "relaxed_in": "r²SCAN", "starting_structure": "a measured one from the Crystallography Open Database"}, "ground_state": {"method": "r²SCAN", "program": "dft", "energy_above_hull_meV_per_atom": 0, "magnetic_order": "none"}, "notes_on_the_results": {"notes": ["Without the coupling, neither edge is a threefold level that lies clear of the other bands, so no split-off energy is given."]}, "run_times": {"this_property": ["r²SCAN+SOC single point with band energies (8 atoms, 128 k-points, with a search for the band edges): 37 s on 16 vCPUs (Intel Xeon)."]}}